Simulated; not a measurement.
{"formula": "CePt2", "space_group": "Fd-3m", "property": "relaxed structure and ground state", "method": {"name": "r²SCAN0", "program": "dft", "in_general": "The crystal is relaxed with density functional theory in a plane-wave PAW code, using r²SCAN0, a hybrid of r²SCAN with a quarter of exact exchange, with spin. DFT starts from a learned potential's guess (PET-MAD or PET-OMat) where that lies near the starting structure, and from the starting structure too where the guess goes far. A few collinear magnetic orders are tried wherever a moment survives, and the relaxation keeps the starting symmetry unless such an order lowers it. All this is at 0 K, for perfectly ordered crystals, without zero-point energy, spin–orbit coupling, a Hubbard U or long-range dispersion forces. Here r²SCAN relaxes each crystal first and searches its magnetic orders. r²SCAN0 then relaxes it again on a coarser k-mesh, and its energy is corrected to the usual mesh by the change that r²SCAN shows between the two. In HSE06, where we tested it, that leaves an error of about 2 meV per atom in an insulator, and up to 20 in a metal. Where both functionals give a crystal no moments and a gap of over 0.15 eV, and r²SCAN shows that the coarser mesh displaces its structure, that is corrected in the same way.", "caveats": ["Elemental Ce has several states of the f electrons in r²SCAN0, and we haven't checked that the lowest is found. So a formation energy is less sure than usual."]}, "notes": ["Ce's 4f electrons are in the valence. Functionals often place such levels poorly, and we haven't tested r²SCAN0 on them.", "r²SCAN0 began from r²SCAN's result, and ran on a coarser k-mesh. Its energy is corrected to the usual mesh by the change that r²SCAN shows between the two, which in a metal leaves it uncertain by 5 to 20 meV per atom.", "Elemental Ce has several states of the f electrons in r²SCAN0, and we haven't checked that the lowest is found. So a formation energy is less sure than usual."], "caution": "Some of these results are doubtful; see the notes after them.", "structure": {"origin_choice": 2, "cell": {"a": 7.747}, "sites": [["Ce", "8a", 0.125, 0.125, 0.125], ["Pt", "16d", 0.5, 0.5, 0.5]], "relaxed_in": "r²SCAN0", "starting_structure": "a calculated one from the Materials Project", "before_relaxation": {"space_group": "Fd-3m", "origin_choice": 2, "cell": {"a": 7.762}, "sites": [["Ce", "8a", 0.125, 0.125, 0.125], ["Pt", "16d", 0.5, 0.5, 0.5]]}}, "values": {"volume_Å3_per_atom": 19.37, "density_g_per_cm3": 15.15, "band_gap_eV": 0.0, "magnetic_order": "antiferromagnetic", "net_spin_moment_μB_per_formula_unit": 0.0, "largest_atomic_spin_moment_μB": 1.01}, "notes_on_the_results": {"notes": ["Relaxed CePt₂: space group Fd-3m, 6 atoms in the primitive cell, 19.37 Å³ per atom, 15.15 g/cm³", "Neighbours: Ce has 12 Pt at 3.21 Å and 4 Ce at 3.35 Å. Pt has 6 Pt at 2.74 Å and 6 Ce at 3.21 Å [icosahedron].", "Formation energy: −1.378 eV per atom, from distorted fcc Ce (space group I4/mmm, ferromagnetic in the lowest state that our search found in r²SCAN0) and fcc Pt (space group Fm-3m; taken without spin, since in our test a weakly magnetic state that lay 0.09 eV per atom lower on a coarse k-mesh couldn't be kept through a relaxation).", "Magnetism: undecided, since r²SCAN0 can't rank its best parallel and opposed orders. The results here are for the one that is antiferromagnetic, with no net moment. Spins are opposed in 1/4 of the Ce–Ce pairs at 3.35 Å. The spins form (111) layers 1.1 to 3.4 Å apart, two up and two down. The moments within atomic spheres, whose radii are about 0.4 of each atom's shortest bond and so grow with it, are Ce ±1.01 μB. r²SCAN searched the magnetic orders from seven collinear starts, and its best with opposed spins was then relaxed in r²SCAN0, as were parallel spins. In r²SCAN0 it lies 2.3 meV per Ce below them, give or take 60 on these k-meshes, which is too little to rank them. The order that can't be ranked against this one has a net moment. In r²SCAN itself, the best order with opposed spins lies 8.2 meV per Ce above parallel spins.", "r²SCAN had relaxed the crystal to 19.48 Å³ per atom.", "Band gap (r²SCAN0): none, so it is a metal."], "on_the_method": {"caveats": ["Formation energy: −1.378 eV per atom, from distorted fcc Ce (space group I4/mmm, ferromagnetic in the lowest state that our search found in r²SCAN0) and fcc Pt (space group Fm-3m; taken without spin, since in our test a weakly magnetic state that lay 0.09 eV per atom lower on a coarse k-mesh couldn't be kept through a relaxation)."]}}, "run_times": {"this_calculation": ["r²SCAN single point, 11 runs: from 8 s (6 atoms, 7×7×7 k-mesh, light settings) to 67 s (6 atoms, 7×7×7 k-mesh, spin-polarised, light settings) on 4 vCPUs (AMD EPYC), summing to 7.0 min.", "r²SCAN single point, 7 runs (spin-polarised): from 20 s (12 atoms, 256 k-points, light settings) to 7.2 min (24 atoms, 108 k-points, light settings) on 16 vCPUs (AMD EPYC), summing to 17 min.", "r²SCAN relaxation (6 atoms, 7×7×7 k-mesh, spin-polarised, 5 steps): 77 s on 4 vCPUs (AMD EPYC).", "r²SCAN relaxation (12 atoms, 512 k-points, spin-polarised, 6 steps): 5.5 min on 16 vCPUs (AMD EPYC).", "r²SCAN0 single point, 4 runs (spin-polarised): from 36 s (6 atoms, 128 k-points) to 3.5 min (12 atoms, 64 k-points) on 16 vCPUs, summing to 6.3 min.", "PBEsol+U single point, 4 runs (spin-polarised): from 4 s (6 atoms, 3×3×3 k-mesh) to 2.2 min (12 atoms, 16 k-points) on 4 vCPUs (AMD EPYC), summing to 2.7 min.", "PBEsol+U search for the lowest filling of the orbitals, 2 runs (spin-polarised, light settings): 7 s (6 atoms, 3×3×3 k-mesh) and 51 s (12 atoms, 16 k-points) on 4 vCPUs (AMD EPYC).", "r²SCAN0 single point, with its SCF unconverged, 2 runs (12 atoms, 64 k-points, spin-polarised): 93 s to 1.9 min each on 16 vCPUs.", "PBEsol+U single point, with its SCF unconverged (12 atoms, 16 k-points, spin-polarised): 37 s on 4 vCPUs (AMD EPYC).", "r²SCAN0 relaxation, 2 runs (spin-polarised, 4 steps): 1.8 min (6 atoms, 128 k-points) and 18 min (12 atoms, 64 k-points) on 16 vCPUs.", "Together these used 15 vCPU-hours."]}}